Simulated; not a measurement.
{"formula": "Rb2PoS3", "space_group": "P2_1/c", "property": "relaxed structure and formation energy", "method": {"name": "r²SCAN+rVV10", "program": "our DFT code", "known_error": "On compounds with a large volume per atom in our tests, it missed measured formation enthalpies by 0.06 eV per atom and volumes by 1.7% on average."}, "notes": ["A learned potential took the relaxation's first steps, and DFT finished it. No distortion of lower symmetry was looked for, except any that an order of spins or orbitals brings, so the crystal may be unstable against one.", "The values with spin–orbit coupling rest on a further run, with no atom moved. All the others leave it out. In our tests on six compounds, our DFT code and VASP differed by 0.01 eV per atom on average in the coupling's effect on the formation energy.", "The hull is built from a list of measured and predicted phases of these elements, in the same method. Most of those were relaxed by a learned potential and then loosely by DFT, which in a few left the potential's cell as it was.", "Without spin–orbit coupling, which lowers free atoms of Tl, Pb, Bi and Po, the cohesive energy is too high.", "The density takes Po's mass number as 209.", "A label such as Rb1 counts that element's sites, in the structure's order.", "Our list of phases has no other structure of this formula, so none was compared.", "Nearly all the compounds of Po from which the hull is built are copies of like elements' compounds, so a missing competing phase is likelier than usual.", "Polonium has no stable isotope, so this crystal is radioactive.", "Without spin–orbit coupling, the gap in r²SCAN+rVV10 of a compound of Pb, Bi or Po can be far wider than the real one, as it is in PbTe and Bi₂Te₃.", "With spin–orbit coupling a gap in r²SCAN+rVV10 is usually too narrow, so it needn't be nearer the real one than the gap without."], "structure": {"cell": {"a": 6.523, "b": 9.13, "c": 15.301, "beta": 115.69}, "sites": [["Rb", "4e", -0.0027, 0.1042, 0.2611], ["Rb", "4e", 0.3392, 0.1213, 0.5851], ["Po", "4e", 0.2744, 0.6544, 0.5715], ["S", "4e", 0.0941, 0.1234, 0.9205], ["S", "4e", 0.181, 0.6735, 0.9354], ["S", "4e", 0.4757, 0.6835, 0.2131]], "relaxed_in": "r²SCAN+rVV10", "before_relaxation": {"source": "a guess, made by putting other elements into another crystal's structure, with its cell estimated from like compounds, by learned potentials and a fit to DFT's volumes", "space_group": "P2_1/c", "cell": {"a": 6.665, "b": 9.499, "c": 15.147, "beta": 114.73}, "sites": [["Rb", "4e", 0.0242, 0.1165, 0.2609], ["Rb", "4e", 0.353, 0.1187, 0.5878], ["Po", "4e", 0.2511, 0.6614, 0.5636], ["S", "4e", 0.1039, 0.1232, 0.9247], ["S", "4e", 0.161, 0.6648, 0.9316], ["S", "4e", 0.4439, 0.687, 0.2087]]}}, "values": {"formation_energy_eV_per_atom": -0.852, "energy_above_hull_meV_per_atom": 0, "cohesive_energy_eV_per_atom": 3.07, "band_gap_eV": 1.99, "gap_is_direct": false, "least_direct_gap_eV": 2.04, "density_g_per_cm3": 3.85, "volume_Å3_per_atom": 34.21, "magnetic_order": "none", "formation_energy_with_spin_orbit_eV_per_atom": -0.794, "band_gap_with_spin_orbit_eV": 1.74, "least_direct_gap_with_spin_orbit_eV": 1.79, "dimensions_of_bonding": 3, "is_polar": false, "nearest_neighbours_Å": {"Po–S": 2.47, "Rb–S": 3.29}, "neighbours": {"Rb1": "6 S at 3.31 to 3.49 Å [RbS₆ octahedron, angles 69 to 113°]", "Rb2": "6 S at 3.29 to 3.39 Å [RbS₆ octahedron, angles 70 to 101°]", "Po": "4 S (1 at 2.47, 2 at 2.48 and 1 at 3.29 Å) [PoS₄, with angles of 84 to 166°]", "S1": "2 Po at 2.48 and 3.29 Å and 3 Rb (1 at 3.29, 1 at 3.31 and 1 at 3.35 Å)", "S2": "1 Po at 2.47 Å and 5 Rb at 3.30 to 3.49 Å", "S3": "1 Po at 2.48 Å and 4 Rb at 3.30 to 3.36 Å"}, "lowest_mixture_of_other_formulas": [{"formula": "Rb2PoS4", "space_group": "C2/m", "share_of_atoms": 0.778, "formation_energy_eV_per_atom": -0.777, "structure_is_by_analogy": true}, {"formula": "Rb2PoS", "space_group": "Pnma", "share_of_atoms": 0.222, "formation_energy_eV_per_atom": -1.037, "structure_is_by_analogy": true}], "energy_above_that_mixture_meV_per_atom": -17}, "notes_on_the_results": {"notes": ["Through its 4 S, Po shares an edge with 1 Po. That count leaves out Rb.", "The formation energy is relative to bcc Rb, simple cubic Po and orthorhombic S₈.", "The relaxed crystal is itself among the listed phases, one built by analogy with a form of K₂TeS₃.", "No moments survive from a start with parallel spins.", "The band gap is indirect, from a point near k = (0.19, 0, 0.15) to the zone-boundary point k = (0.5, 0, −1). The least direct gap lies at the zone-boundary point k = (0.5, 0, −1). Here k is in the reciprocal axes of the conventional cell."]}, "run_times": {"relaxation_and_ground_state": ["The learned potential PET-MAD, first guess at the structure, which DFT may not use (24 atoms): 11 s on 4 vCPUs (AMD EPYC).", "Our DFT code, r²SCAN+rVV10 single point, 2 runs (24 atoms): 29 s (12 k-points, spin-polarised) and 61 s (48 k-points) on 16 vCPUs.", "Our DFT code, r²SCAN+rVV10 single point (24 atoms, 12 k-points): 65 s on 4 vCPUs (Intel Xeon).", "Our DFT code, r²SCAN+rVV10 relaxation (24 atoms, 12 k-points, 18 steps): 5.5 min on 16 vCPUs (Intel Xeon).", "Our DFT code, r²SCAN+rVV10 single point with band energies, 3 runs (24 atoms, 12 k-points): from 38 s (bands at 10 k-points) to 49 s (bands at 63 k-points) on 16 vCPUs (Intel Xeon), summing to 2.2 min.", "Our DFT code, r²SCAN+rVV10+SOC single point with band energies, 2 runs (24 atoms, 12 k-points): 3.9 min (bands at 15 k-points) and 77 min (with a search for the band edges over many further k-points) on 16 vCPUs (Intel Xeon).", "Together these used 24 vCPU-hours."]}}